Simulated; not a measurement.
{"formula": "Mn2Al5", "space_group": "C2/m", "property": "plasma frequency and Fermi velocity", "method": {"name": "r²SCAN", "program": "The DFT code and BoltzTraP2 26.3.1", "known_error": "In our tests on 28 metals, its plasma frequencies missed the measured ones by 13% in the median and were mostly too high, most of all in the magnets Fe and FeSn, at 1.7 and 2.6 times the measured."}, "notes": ["BoltzTraP2 interpolated the bands from 2028 irreducible k-points. The sums over the Fermi surface are at 300 K, without spin–orbit coupling. The plasma frequency is Drude's, unscreened. All electrons are taken to have one mean free path λ, which isn't calculated. Correlations that make electrons heavier are left out.", "These are the figures of the magnetic order that is given, and can change much with that order.", "The remaining notes are on the crystal's structure and ground state.", "r²SCAN can give a metal moments that are too large, or that the real one lacks, and can choose the wrong order."], "caution": "The crystal's structure or ground state is in some doubt; see the notes after the results.", "values": {"plasma_frequency_eV": 3.12, "rms_fermi_velocity_1e5_m_per_s": 3.83, "resistivity_times_mean_free_path_1e-16_ohm_m2": 20.7, "lowest_plasma_frequency_eV": 2.77, "highest_plasma_frequency_eV": 3.35, "resistivity_times_mean_free_path_along_best_axis_1e-16_ohm_m2": 18.1, "resistivity_times_mean_free_path_along_worst_axis_1e-16_ohm_m2": 26.4}, "structure": {"cell": {"a": 8.592, "b": 3.861, "c": 6.255, "beta": 101.15}, "sites": [["Mn", "4i", 0.2888, 0, 0.844], ["Al", "2a", 0, 0, 0], ["Al", "4i", 0.1448, 0, 0.428], ["Al", "4i", 0.4228, 0, 0.2661]], "relaxed_in": "r²SCAN", "starting_structure": "a calculated one from the Alexandria database"}, "ground_state": {"method": "r²SCAN", "program": "dft", "energy_above_hull_meV_per_atom": 38, "magnetic_order": "antiferromagnetic"}, "notes_on_the_results": {"notes": ["The plasma frequency is 3.35 eV along b, 3.21 at 17° from [10−1] and 2.77 along [101], with a root mean square of 3.12. On their own k-mesh, these sums have 0.37 states per eV and atom at the Fermi level.", "The resistivity times λ is 18.1 × 10⁻¹⁶ Ω m² along b, 19.4 at 15° from [10−1] and 26.4 at 3° from [101], with a harmonic mean of 20.7.", "The remaining notes are on the crystal's structure and ground state.", "The crystal's relaxation began in space group R-3m with 7 atoms in the primitive cell, and didn't keep that symmetry.", "Another structure of this formula, one built by analogy with a form of Co₂Al₅, in space group P6_3/mmc, lies 26 meV per atom below the crystal.", "Against the structure on which the magnetic orders were first compared, the lowest one's relaxation strains the crystal by up to 18.2% and shifts atoms by up to 0.06 Å."]}, "run_times": {"this_property": ["r²SCAN single point with band energies, 9 runs (14 atoms, 440 k-points, spin-polarised): from 16 s (bands at 105 k-points) to 30 s (bands at 676 k-points) on 16 vCPUs (AMD EPYC), summing to 3.5 min.", "BoltzTraP2, band interpolation and Boltzmann transport, 4 runs (14 atoms, 14 bands): from 6 s (105 irreducible k-points) to 32 s (2,028 irreducible k-points) on 4 vCPUs (AMD EPYC), summing to 56 s.", "Together these used 59 vCPU-minutes."]}}